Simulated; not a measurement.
{"formula": "RbLuCuSe3", "space_group": "Cmcm", "property": "band gap", "method": {"name": "HSE06, without phonons or spin–orbit coupling", "program": "dft", "known_error": "In our tests HSE06 closed several narrow gaps, of up to 0.3 eV, and an optical one of 0.75 eV. A zero can also be false where the real crystal has a lower symmetry."}, "notes": ["The calculation keeps the crystal's symmetry, so it could miss a gap that needs orbitals or charges to order, or atoms to pair."], "values": {"band_gap_eV": 0.0}, "structure": {"cell": {"a": 3.929, "b": 15.126, "c": 10.499}, "sites": [["Rb", "4c", 0, 0.2565, 0.25], ["Lu", "4a", 0, 0, 0], ["Cu", "4c", 0, 0.5369, 0.25], ["Se", "4c", 0, 0.9406, 0.25], ["Se", "8f", 0, 0.3762, 0.5586]], "relaxed_in": "r²SCAN+rVV10", "starting_structure": "a calculated one from the Open Quantum Materials Database"}, "ground_state": {"method": "r²SCAN+rVV10", "program": "dft", "energy_above_hull_meV_per_atom": 30, "band_gap_eV": 0.0, "magnetic_order": "none"}, "run_times": {"this_property": ["HSE06 single point with band energies (12 atoms, 81 k-points, bands at 12 k-points): 38 s on 16 vCPUs (AMD EPYC).", "HSE06 single point (12 atoms, 81 k-points): 75 s on 16 vCPUs (Intel Xeon).", "Together these used 30 vCPU-minutes."]}}